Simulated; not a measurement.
{"step": "Al(C2H5)3I* → Al(C2H5)2I* + C2H5*", "face": "Al₃Ta(110)", "about": "Part of a network of reactions for the thermal atomic layer deposition of Al3Ta on itself. The slab was cut from the crystal at rev-vdW-DF2's lattice (a = 3.846, c = 8.550 Å), and is 8.1 Å thick, with its lowest 57% of atoms held and Al outermost. In rev-vdW-DF2 it had the lowest surface energy of 23 endings of 9 low-index faces that aren't polar, each in its smallest cell, at chemical potentials midway between those of the film's equilibria with its two neighbouring solids. In rev-vdW-DF2's tests of this slab with Cl, CO and an adatom, a finer k-mesh than the energies' moved an energy of adsorption by up to 0.01 eV (0.7%), a wider cell (where the site was the same) by 0.01 eV (0.6%), and more held layers by 0.04 eV (2.3%), where the percentages are of those energies' mean size.", "method": "Plane-wave PAW DFT in our DFT code. rev-vdW-DF2 made the structures and vibrations, from starts that learned potentials proposed, and r²SCAN+rVV10, optB88-vdW and RPBE are single points on those structures. optB88-vdW is close kin to rev-vdW-DF2, so their agreement shows little, and RPBE has no dispersion, so it binds large fragments too weakly. A star marks what is adsorbed. Each fragment is alone in its cell on a clean face, where a film that grows is crowded and rough. Energies are electronic, with no zero-point energy unless they say so. The slab is Al66Ta18, with its lowest 48 atoms held, in a cell of 1.40 nm² by 30 Å, with a dipole correction. Its k-mesh is 2×2 shifted for structures and 3×3 for energies, which are extrapolated from a Gaussian smearing of 0.2 eV. Each energy had a search for lower electronic states. rev-vdW-DF2's also tested for a magnet, and the other methods have spin only where it found one. Wavenumbers are with the slab held still, so by the reduced mass the stretch of a bond to one of its atoms is too low, by up to about half where that atom is much the lighter. Reactants and products are each at their lowest found, and apart, from runs that aren't among those timed here. Atoms count as bonded within 1.22 times the sum of their covalent radii plus 0.1 Å, and hollows of different stacking aren't told apart.", "search": "The learned potential PET-MAD began 18 scans and 40 guesses with the bonds half made, and refined the lowest, which it also tried at 24 other places. Another learned potential climbed from 32 copies of the lowest tops. DFT tried 2 of the lowest paths, and a lower one may exist. Moves between sites and conformers are taken to be faster than the step. One calculator jumped between all these structures, which is the likely cause of any warning on its trajectory's energy.", "known_errors": ["Against 15 barriers of small molecules on Ru, Rh, Ir and NiAl, derived from measurements (three are those of functionals that match molecular beams, one of them RPBE), the mean absolute error was 0.41 eV (46% of the mean size) in rev-vdW-DF2, 0.50 (55%) in r²SCAN+rVV10, 0.35 (39%) in optB88-vdW and 0.16 (18%) in RPBE. On average rev-vdW-DF2 put the 7 from the gas 0.56 eV (77%) too low, the 5 splittings on the surface 0.29 eV (31%) too low and the 3 recombinations 0.28 eV (22%) too high. In rev-vdW-DF2, 29 differences between them of over 0.2 eV (0.87 on average) were 58% off, and 86% had the right sign. So rev-vdW-DF2 missed our pass mark (0.2 eV and 25%, with differences under 50% off and 85% right in sign). RPBE met it. Trends between faces are barely tested. No measured case had a halogen, a precursor or a large ligand, or was on Mo or a silicide.", "In all 26 whole reactions that were checked against tabulated enthalpies (of metal halides, carbonyls and RuO₄), all four methods put the way from the gaseous precursor to the film too far uphill, by a mean 1.6 to 1.9 eV a molecule (47% to 57% of the mean size). Their spread doesn't show this error, and how it's shared among the steps is unknown.", "A random 162 steps were searched again on PET-MAD alone, about three times as hard and from another seed. In rev-vdW-DF2 its top was over 0.1 eV lower (about 14% of a typical barrier) in 24, and that much higher in 11. Only 10 of the lower ones were converged saddles that lead to the products, and those were at most 0.5 eV lower.", "As a test of the program alone, VASP made r²SCAN+rVV10 single points on the same structures for 1099 steps of smaller fragments without spin. Its barriers differed from our DFT code's by a mean 0.004 eV (0.6% of their mean size), and by at most 0.03."], "outcome": "The top is a saddle that was converged on DFT's forces, with a negative curvature along its mode. DFT relaxations from its two sides gave the structures before and after it. Those could stop at 0.05 eV/Å, so either may be a shelf and no true minimum. The saddle's mode hardly changes the reacting Al–C distance, so it's mainly another motion, such as a turn, a slide or an approach to the slab.", "top_above_the_reactants_eV": {"rev-vdW-DF2": 0.4, "r²SCAN+rVV10": 0.46, "optB88-vdW": 0.37, "RPBE": 0.48, "range": "0.11 eV, 26% of their mean size (0.09 eV without RPBE)"}, "reaction_energy_eV": {"rev-vdW-DF2": -0.63, "r²SCAN+rVV10": -0.73, "optB88-vdW": -0.5, "RPBE": -0.4, "range": "0.33 eV, 58% of their mean size (0.23 eV without RPBE)", "signs": "agree"}, "rates": {"about": "By transition-state theory, at kT/h over the highest in free energy of the top and the two sides, with no tunnelling, diffusion or count of equivalent paths. Where two fragments meet, a constant is per site, and is to be multiplied by both coverages. The adsorbate's atoms vibrate harmonically on a rigid slab, with imaginary modes and those under 50 cm⁻¹ raised to that, which understates the entropy of what is loosely bound.", "°C": [200, 300, 400], "forward": {"rev-vdW-DF2_zero_point_change_to_the_top_eV": 0.0, "rev-vdW-DF2_prefactor_over_the_top_at_300_°C_per_s": "4.6e+12", "log10_rate_constant_per_s": {"rev-vdW-DF2": [8.4, 9.2, 9.7], "r²SCAN+rVV10": [7.7, 8.6, 9.2], "optB88-vdW": [8.6, 9.4, 9.9], "RPBE": [7.5, 8.4, 9.1], "range": [1.1, 1.0, 0.8], "range_without_RPBE": [0.9, 0.8, 0.7]}}, "backward": {"rev-vdW-DF2_zero_point_change_to_the_top_eV": 0.01, "rev-vdW-DF2_prefactor_over_the_top_at_300_°C_per_s": "1.3e+13", "log10_rate_constant_per_s": {"rev-vdW-DF2": [2.1, 4.0, 5.4], "r²SCAN+rVV10": [0.3, 2.6, 4.2], "optB88-vdW": [3.8, 5.4, 6.6], "RPBE": [3.6, 5.3, 6.5], "range": [3.5, 2.8, 2.4], "range_without_RPBE": [3.5, 2.8, 2.4]}}}, "in_rev-vdW-DF2": {"apart": {"Al(C2H5)3I*": "I to 1 Al", "Al(C2H5)2I*": "Al to 3 Al and 1 Ta; C to 1 Al; I to 1 Al", "C2H5*": "C to 1 Al"}, "along_the_path": {"before": {"eV_against_the_top_on_the_structures_mesh": -0.34, "parting_Al1–C9_Å": 2.24, "bonded": "C to 1 Al; I to 1 Al"}, "top": {"eV_against_the_top_on_the_structures_mesh": 0.0, "parting_Al1–C9_Å": 3.43, "bonded": "C to 1 Al; I to 1 Al"}, "after": {"eV_against_the_top_on_the_structures_mesh": -0.26, "parting_Al1–C9_Å": 3.58, "bonded": "Al to 1 Al; C to 1 Al; I to 1 Al"}}, "at_the_top": {"bonds_to_the_slab_Å": {"C9–Al(s)": [2.02], "I23–Al(s)": [3.06]}, "own_bonds_Å": {"Al1–C2": 1.96, "C2–C5": 1.53, "C9–C12": 1.53, "Al1–C16": 1.97, "C16–C19": 1.53, "Al1–I23": 2.61}, "bader_charge_e": -0.83, "bader_charges_e": {"Al1": 2.09, "C2": -0.68, "C5": 0.03, "C9": -0.6, "C12": 0.03, "C16": -0.68, "C19": 0.03, "I23": -0.74}, "work_function_eV": {"clean": 4.01, "with_it": 3.82}, "largest_move_of_a_slab_atom_Å": 0.27, "wavenumbers_cm-1": "19i 13 29 36 43 49 55 61 71 79 85 110 117 134 210 218 222 224 248 256 262 441 530 578 586 622 634 866 901 906 918 928 943 989 995 999 1109 1173 1176 1195 1212 1217 1349 1356 1358 1367 1385 1387 1430 1438 1438 1441 1449 1451 2787 2884 2896 2897 2905 2914 2932 2948 2949 2951 2962 2969 2972 2979 2979", "structure_Å": "Al1 0.00 0.00 3.77; C2 -0.32 -1.87 4.27; H3 0.14 -1.96 5.27; H4 -1.40 -2.00 4.42; C5 0.24 -2.95 3.34; H6 1.32 -2.84 3.18; H7 0.07 -3.97 3.74; H8 -0.24 -2.90 2.35; C9 -3.08 -0.28 2.28; H10 -2.86 -1.33 2.53; H11 -2.14 0.29 2.46; C12 -4.21 0.27 3.16; H13 -3.97 0.24 4.24; H14 -4.45 1.31 2.89; H15 -5.13 -0.32 3.02; C16 -0.82 1.65 4.44; H17 -0.21 1.93 5.32; H18 -1.82 1.40 4.83; C19 -0.91 2.85 3.48; H20 -1.57 2.62 2.62; H21 -1.32 3.75 3.98; H22 0.08 3.12 3.07; I23 2.49 0.37 3.06; Al(s) -3.27 -0.21 0.27; Al(s) 2.19 -0.19 0.07"}}, "run_times": ["a search for a fragment's poses with the learned potential PET-MAD (107 atoms): 963 s on 16 vCPUs (Intel Xeon).", "a search for a step's saddles with the learned potential PET-MAD (107 atoms): 2,174 s on 16 vCPUs (Intel Xeon).", "rev-vdW-DF2 search for a saddle and its ends in our DFT code, with the learned potential PET-MAD choosing the steps (107 atoms): 917 s on 16 vCPUs (AMD EPYC).", "rev-vdW-DF2 relaxation of a slab in our DFT code (84 atoms): 35 s on 16 vCPUs (AMD EPYC).", "rev-vdW-DF2 single point on a slab in our DFT code, with a search for lower electronic states, 3 runs (84 to 107 atoms): 50 to 1,214 s each on 16 vCPUs (Intel Xeon).", "r²SCAN+rVV10 single point on a slab in our DFT code, with a search for lower electronic states, 2 runs (84 to 107 atoms): 163 to 192 s each on 16 vCPUs (AMD EPYC).", "optB88-vdW single point on a slab in our DFT code, with a search for lower electronic states, 2 runs (84 to 107 atoms): 52 to 124 s each on 16 vCPUs (AMD EPYC).", "RPBE single point on a slab in our DFT code, with a search for lower electronic states, 2 runs (84 to 107 atoms): 55 to 109 s each on 16 vCPUs (AMD EPYC, Intel Xeon).", "searches for saddles and their ends with a learned potential, and not DFT (107 atoms): 23 s on one shared H100.", "rev-vdW-DF2 force constants of an adsorbate by finite differences in our DFT code, 4 runs (107 atoms): 558 to 1,910 s each on 16 vCPUs (AMD EPYC, Intel Xeon)."]}